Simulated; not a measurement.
{"formula": "CsSnBrCl2", "space_group": "I4/mcm", "property": "effective masses", "method": {"name": "r²SCAN+rVV10 without spin–orbit coupling or phonons, as the bare bands' conductivity masses, averaged over each edge's carriers at 300 K", "program": "The DFT code and BoltzTraP2 26.3.1", "known_error": "In our tests against HSE06 with spin–orbit coupling, r²SCAN's mean masses were 8% off for the electrons of 12 semiconductors and 13% off for the holes of nine, which were mostly too light."}, "notes": ["A carrier's mass is the harmonic mean over directions.", "The distance to the next band is the least at one k-point, among the states within 0.1 eV of the edge.", "Spin–orbit coupling on its heavy atoms can change the masses markedly.", "The remaining notes are on the crystal's structure and ground state.", "With spin–orbit coupling a gap in r²SCAN+rVV10 is usually too narrow, so it needn't be nearer the real one than the gap without."], "caution": "The crystal's structure or ground state is in some doubt; see the notes after the results.", "values": {"electron_mass_mₑ": 0.17, "electron_masses_by_direction_mₑ": {"in the ab plane": 1.2, "along c": 0.064}, "electron_density_of_states_mass_mₑ": 0.43, "effective_density_of_conduction_states_at_300_K_per_cm3": 7.2e+18, "conduction_bottom_at": "Γ", "distance_to_the_next_conduction_band_eV": 0.47, "hole_mass_mₑ": 0.13, "hole_masses_by_direction_mₑ": {"in the ab plane": 0.19, "along c": 0.08}, "hole_density_of_states_mass_mₑ": 0.13, "effective_density_of_valence_states_at_300_K_per_cm3": 1.2e+18, "valence_top_at": "Γ", "distance_to_the_next_valence_band_eV": 3.0}, "structure": {"cell": {"a": 7.668, "c": 11.733}, "sites": [["Cs", "4b", 0, 0.5, 0.25], ["Sn", "4c", 0, 0, 0], ["Br", "4a", 0, 0, 0.25], ["Cl", "8h", 0.1914, 0.6914, 0]], "relaxed_in": "r²SCAN+rVV10", "starting_structure": "a calculated one, made by putting other elements into a structure from the Materials Project or the Crystallography Open Database and relaxing it with the learned potential PET-OMat"}, "ground_state": {"method": "r²SCAN+rVV10", "program": "dft", "energy_above_hull_meV_per_atom": 14, "magnetic_order": "none"}, "notes_on_the_results": {"notes": ["The remaining notes are on the crystal's structure and ground state.", "At its size, the gap in r²SCAN+rVV10 is typically 20 to 40% too narrow, by our tests, and can be under half the real one."]}, "run_times": {"this_property": ["r²SCAN+rVV10 single point with band energies (10 atoms, 75 k-points, bands at 22 k-points): 16 s on 4 vCPUs (Intel Xeon).", "r²SCAN+rVV10 single point with band energies, 5 runs (10 atoms, 75 k-points): from 6 s (bands at 79 k-points) to 25 s (bands at 320 k-points) on 16 vCPUs, summing to 77 s.", "BoltzTraP2, band interpolation and Boltzmann transport (10 atoms, 2 bands, 456 irreducible k-points): 8 s on 4 vCPUs (AMD EPYC).", "Together these used 22 vCPU-minutes."]}}